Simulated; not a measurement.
{"material": "amorphous SiO₂/largely crystalline HfO₂ with an oxide layer of 75% Sn and 25% Sr", "family": "dipole layers between amorphous silica and largely crystalline hafnia", "design": {"dopant": "Sr", "codopant": "Sn", "share": 75}, "added_cations_1e14_per_cm2": {"Sn": 5.44, "Sr": 1.81}, "method": "Learned potentials made this structure. NEP89 quenched the two films, and PET-MAD relaxed them, and then, with every mass set to 25 u, melted the middle of the stack at 5000 K, held it at 3200 K for 4.5 ps, cooled it to 1400 K in 9 ps and then to 100 K, and relaxed it. r²SCAN at 500 eV (PAW, Γ point, dipole correction) then relaxed it for up to 12 steps, towards 0.12 eV/Å. Atoms tagged 0 stayed where the potentials put them, and those tagged 2 moved as one body. The undoped stacks' and crystalline oxides' values were calculated beforehand in the DFT code, with the same PAW files. A threshold shift is the vacuum step of a blank, which is the same stack with a layer of HfO₂, less this stack's.", "check_against_measurements": "This method missed its check: for six elements, differences between mean shifts were 0.32 V off, where 0.25 was allowed and predicting no change gives 0.44. That supports a large change's direction, and not its size. The other quantities are unchecked. No measured shift was compared for Sn. Measured with Sr alone, in other stacks: the most negative of five caps of unknown dose (Kirsch et al., Applied Physics Letters, 2008), whose shifts were 0.25 to 0.6 V in size (Sivasubramani et al., VLSI Symposium 2007).", "limits": "There is no silicon channel, gate metal or fixed charge, and the layer was put at the interface by hand. The potentials have no explicit long-range electrostatics. PET-MAD's energies favour large dipoles more than r²SCAN's do, so it probably exaggerates differences between layers. The slab's free faces can set its gap. The melt's height is fixed by an assumed volume for each oxide, which the added thickness mostly repeats.", "note": "This is one small glass. Its step scatters from glass to glass by 0.6 to 1.2 V, depending on the layer, so only the mean of many is a prediction. A state's shares are as the DFT code divides it among the atoms, and another division would give other shares.", "zero_of_the_shifts": "The blank only adds HfO₂ to HfO₂, which should shift nothing, yet its vacuum step lies 0.26 ± 0.05 V from that of the stack with no layer, for an unknown cause. So the zero of these shifts is unsure by about that much, and those from the blank were mostly more negative than the measured ones.", "threshold_shift_of_all_cells_V": {"mean": -0.288, "standard_error": 0.073, "cells": 123, "mean_from_the_stack_with_no_layer": -0.022}, "r2SCAN": {"vacuum_step_hafnia_less_silica_eV": -0.231, "slab_gap_eV": 0.576, "highest_filled_state_shares": {"O": 0.94, "Si": 0.0, "Hf": 0.01, "Sn": 0.02, "Sr": 0.03}, "lowest_empty_state_shares": {"O": 0.54, "Si": 0.04, "Hf": 0.01, "Sn": 0.41, "Sr": 0.0}, "threshold_shift_V": -1.329, "largest_force_left_eV_per_angstrom": 0.091, "dopants": {"Sn": {"effective_coordination_number": 4.88, "oxygen_bond_angstrom": 2.017, "share_of_its_oxygens_on_Si": 0.3, "share_of_its_oxygens_on_Hf": 0.63}, "Sr": {"effective_coordination_number": 5.36, "oxygen_bond_angstrom": 2.545, "share_of_its_oxygens_on_Si": 0.15, "share_of_its_oxygens_on_Hf": 0.69}}, "Si_O_Si_bridges": 43, "oxygens_on_one_Si": 10, "O_O_bonds": 0}, "structure_from_the_learned_potentials": {"cell_angstrom": [10.5, 10.5, 29.0], "elements": "O O Si O O O O Si Si O O Si O O O Si O O Si Si Si O O Si O O O Si O O Si Si O O O O O Si Si O O O Si Si O O Si O O Si O O O O O O O O O Si O Si Si O O O O Si Si O O Si O Hf O Hf O Hf Hf O O Hf Hf O O O O Hf O O O O O O O Hf O Hf O Hf O Hf O O Hf O O Hf O O O Hf O Hf O O O O O Hf O O O Hf O O O O Hf Hf O Hf Hf Hf O O O Hf O O O O O Hf O O O O Sn Sn Sr O Sr O Sn O O O O O Sn Sn O O Sn O", "tags": "0111010001010011100100100000110011000100101011101110101000011010111101111122111211212222112221121111121221112222222211111211121212211212222112221111111111111111111111", "positions_angstrom": [[2.293, 9.936, 7.116], [9.393, 7.573, 11.83], [5.162, 7.661, 12.262], [2.724, 5.551, 10.561], [10.026, 10.475, 7.321], [2.758, 3.58, 12.716], [7.614, 9.796, 6.012], [3.198, 8.731, 6.522], [0.568, 2.601, 8.589], [5.353, 0.37, 10.52], [9.346, 1.275, 5.224], [4.2, 0.022, 11.563], [1.461, 1.271, 8.597], [9.196, 4.045, 5.356], [5.413, 3.407, 12.441], [6.537, 6.323, 9.734], [6.192, 7.475, 13.476], [6.15, 9.936, 8.168], [1.002, 10.329, 8.016], [6.769, 4.061, 11.889], [3.392, 6.002, 7.398], [3.493, 7.612, 7.675], [7.422, 4.864, 13.097], [0.441, 7.893, 5.722], [5.853, 1.203, 6.206], [0.282, 7.858, 7.363], [1.754, 5.787, 7.464], [6.083, 5.442, 6.664], [6.404, 4.935, 10.542], [2.781, 10.394, 10.814], [0.398, 6.431, 8.174], [9.341, 2.633, 6.145], [5.738, 7.406, 10.714], [3.757, 3.048, 10.421], [2.081, 8.043, 5.45], [0.166, 2.857, 7.047], [4.703, 9.292, 6.04], [2.982, 4.241, 9.65], [6.062, 10.117, 6.552], [10.09, 9.16, 5.14], [3.894, 6.696, 12.538], [6.029, 2.026, 8.667], [2.464, 6.548, 11.797], [9.2, 10.286, 5.916], [0.84, 9.387, 9.335], [1.526, 3.765, 9.158], [1.492, 9.444, 10.806], [9.614, 5.577, 7.578], [4.033, 1.284, 12.564], [3.979, 2.837, 12.028], [9.856, 2.582, 9.702], [6.267, 6.156, 8.107], [2.0, 8.011, 11.299], [4.55, 5.86, 6.197], [10.06, 0.088, 15.63], [10.116, 6.56, 5.21], [7.469, 5.895, 5.89], [5.995, 3.833, 6.667], [8.076, 2.392, 7.125], [6.407, 0.536, 9.345], [4.647, 9.204, 12.363], [9.087, 5.544, 6.001], [9.358, 3.217, 11.125], [3.85, 4.76, 8.368], [0.297, 10.024, 11.762], [9.475, 4.869, 11.07], [8.096, 6.829, 9.784], [9.397, 6.399, 10.621], [6.465, 2.39, 7.15], [7.778, 2.895, 11.316], [0.234, 6.637, 9.739], [6.979, 7.451, 14.927], [2.768, 7.171, 20.03], [8.09, 0.621, 19.68], [4.604, 0.505, 21.85], [8.096, 1.767, 23.429], [2.909, 9.821, 20.169], [1.18, 5.924, 19.689], [3.023, 3.106, 18.131], [6.342, 2.918, 23.858], [4.556, 9.895, 18.084], [4.651, 0.689, 19.723], [9.842, 4.352, 22.327], [9.957, 4.532, 20.164], [4.603, 5.754, 21.845], [9.849, 0.476, 23.803], [1.093, 0.51, 21.846], [4.598, 7.014, 23.426], [2.931, 2.128, 16.445], [8.515, 7.885, 14.552], [9.852, 8.167, 23.856], [8.099, 8.483, 22.043], [4.601, 8.481, 22.038], [6.268, 9.811, 20.159], [1.685, 6.957, 17.809], [4.597, 1.767, 23.429], [10.136, 2.681, 12.449], [4.437, 5.854, 19.717], [9.793, 9.894, 20.172], [6.389, 3.305, 18.759], [0.683, 1.852, 17.866], [1.094, 1.767, 23.428], [1.242, 4.429, 18.168], [1.093, 3.234, 22.036], [1.095, 7.018, 23.423], [2.043, 4.67, 15.275], [8.024, 2.133, 18.187], [9.438, 1.308, 14.181], [6.353, 0.476, 23.801], [4.596, 3.228, 22.034], [2.846, 5.725, 23.788], [9.849, 9.604, 22.33], [8.092, 5.76, 21.846], [2.845, 4.348, 22.324], [8.094, 3.233, 22.038], [1.088, 5.758, 21.843], [8.123, 2.546, 14.929], [1.218, 9.82, 18.162], [0.451, 7.316, 15.47], [9.73, 3.285, 18.448], [2.87, 4.586, 20.18], [2.846, 8.165, 23.854], [4.659, 7.394, 18.398], [1.148, 3.851, 13.749], [9.894, 5.046, 13.991], [6.347, 5.725, 23.802], [2.726, 9.848, 15.962], [6.346, 8.166, 23.86], [2.871, 8.585, 18.48], [6.352, 9.6, 22.332], [8.104, 0.509, 21.848], [0.94, 0.636, 19.685], [8.318, 5.964, 19.758], [6.345, 4.352, 22.329], [4.948, 1.989, 18.095], [9.844, 2.918, 23.856], [2.846, 0.475, 23.797], [8.098, 7.014, 23.43], [2.845, 2.916, 23.854], [7.335, 7.289, 18.823], [9.818, 1.886, 19.958], [1.098, 8.484, 22.032], [9.843, 5.726, 23.798], [2.849, 9.6, 22.329], [9.714, 4.46, 16.508], [0.802, 2.09, 14.645], [6.261, 4.815, 20.226], [7.752, 9.993, 18.016], [0.905, 5.643, 16.489], [8.226, 4.509, 14.971], [4.734, 0.511, 15.873], [1.262, 6.05, 12.769], [9.702, 8.656, 17.347], [6.311, 8.495, 15.996], [6.228, 8.694, 18.099], [7.902, 0.123, 9.953], [9.998, 6.956, 19.322], [8.022, 4.556, 18.404], [7.067, 5.965, 15.629], [4.6, 4.463, 18.23], [8.873, 9.748, 11.429], [1.394, 0.756, 16.259], [2.804, 1.79, 19.611], [8.316, 0.067, 13.059], [10.116, 7.002, 13.73], [6.372, 1.909, 20.185]]}, "structure_after_r2SCAN": {"cell_angstrom": [10.5, 10.5, 29.0], "elements": "O O Si O O O O Si Si O O Si O O O Si O O Si Si Si O O Si O O O Si O O Si Si O O O O O Si Si O O O Si Si O O Si O O Si O O O O O O O O O Si O Si Si O O O O Si Si O O Si O Hf O Hf O Hf Hf O O Hf Hf O O O O Hf O O O O O O O Hf O Hf O Hf O Hf O O Hf O O Hf O O O Hf O Hf O O O O O Hf O O O Hf O O O O Hf Hf O Hf Hf Hf O O O Hf O O O O O Hf O O O O Sn Sn Sr O Sr O Sn O O O O O Sn Sn O O Sn O", "tags": "0111010001010011100100100000110011000100101011101110101000011010111101111122111211212222112221121111121221112222222211111211121212211212222112221111111111111111111111", "positions_angstrom": [[2.293, 9.936, 7.116], [9.364, 7.611, 11.769], [5.139, 7.703, 12.179], [2.73, 5.565, 10.524], [10.026, 10.475, 7.321], [2.643, 3.544, 12.597], [7.614, 9.796, 6.012], [3.198, 8.731, 6.522], [0.568, 2.601, 8.589], [5.384, 0.357, 10.524], [9.346, 1.275, 5.224], [4.191, 0.049, 11.538], [1.461, 1.271, 8.597], [9.196, 4.045, 5.356], [5.332, 3.479, 12.428], [6.493, 6.375, 9.714], [6.277, 7.532, 13.282], [6.15, 9.936, 8.168], [1.002, 10.329, 8.016], [6.683, 4.096, 11.819], [3.392, 6.002, 7.398], [3.493, 7.612, 7.675], [7.394, 4.901, 12.978], [0.441, 7.893, 5.722], [5.853, 1.203, 6.206], [0.282, 7.858, 7.363], [1.754, 5.787, 7.464], [6.083, 5.442, 6.664], [6.298, 4.994, 10.503], [2.774, 10.456, 10.779], [0.398, 6.431, 8.174], [9.341, 2.633, 6.145], [5.664, 7.487, 10.611], [3.761, 3.035, 10.374], [2.081, 8.043, 5.45], [0.166, 2.857, 7.047], [4.703, 9.292, 6.04], [2.975, 4.24, 9.642], [6.062, 10.117, 6.552], [10.09, 9.16, 5.14], [3.91, 6.704, 12.495], [6.029, 2.026, 8.667], [2.482, 6.586, 11.744], [9.2, 10.286, 5.916], [0.835, 9.398, 9.326], [1.51, 3.77, 9.164], [1.506, 9.474, 10.792], [9.614, 5.577, 7.578], [4.054, 1.311, 12.536], [3.929, 2.853, 11.992], [9.807, 2.58, 9.632], [6.267, 6.156, 8.107], [2.079, 8.043, 11.195], [4.55, 5.86, 6.197], [9.926, 0.104, 15.417], [10.116, 6.56, 5.21], [7.469, 5.895, 5.89], [5.995, 3.833, 6.667], [8.076, 2.392, 7.125], [6.422, 0.54, 9.339], [4.588, 9.224, 12.342], [9.087, 5.544, 6.001], [9.248, 3.235, 11.022], [3.85, 4.76, 8.368], [0.282, 9.991, 11.744], [9.409, 4.875, 10.96], [8.049, 6.878, 9.768], [9.354, 6.418, 10.58], [6.465, 2.39, 7.15], [7.658, 2.932, 11.178], [0.211, 6.661, 9.727], [6.951, 7.503, 14.785], [2.711, 7.167, 19.874], [8.037, 0.676, 19.399], [4.533, 0.521, 21.555], [8.025, 1.783, 23.134], [2.816, 9.852, 19.91], [1.145, 5.888, 19.445], [2.994, 3.13, 17.844], [6.271, 2.934, 23.563], [4.416, 9.906, 17.774], [4.568, 0.727, 19.427], [9.771, 4.368, 22.032], [9.881, 4.559, 19.887], [4.532, 5.771, 21.549], [9.778, 0.492, 23.508], [1.022, 0.526, 21.55], [4.527, 7.03, 23.131], [2.84, 2.117, 16.206], [8.515, 7.916, 14.506], [9.781, 8.184, 23.561], [8.028, 8.499, 21.748], [4.53, 8.498, 21.742], [6.173, 9.825, 19.843], [1.866, 6.849, 17.604], [4.526, 1.783, 23.134], [10.003, 2.694, 12.341], [4.385, 5.841, 19.452], [9.747, 9.89, 19.798], [6.329, 3.326, 18.463], [0.541, 1.787, 17.583], [1.023, 1.783, 23.133], [1.178, 4.371, 17.926], [1.022, 3.25, 21.741], [1.024, 7.034, 23.128], [2.007, 4.698, 15.096], [7.971, 2.171, 17.93], [9.291, 1.381, 14.072], [6.282, 0.492, 23.506], [4.525, 3.245, 21.739], [2.775, 5.741, 23.493], [9.778, 9.62, 22.034], [8.021, 5.776, 21.55], [2.774, 4.364, 22.029], [8.023, 3.249, 21.743], [1.017, 5.774, 21.548], [7.985, 2.634, 14.817], [1.307, 9.824, 17.766], [0.492, 7.389, 15.376], [9.681, 3.289, 18.191], [2.82, 4.57, 19.878], [2.775, 8.181, 23.559], [4.664, 7.438, 18.25], [1.036, 3.903, 13.623], [9.826, 5.153, 13.818], [6.276, 5.741, 23.507], [2.554, 10.06, 15.088], [6.275, 8.182, 23.564], [2.856, 8.532, 18.344], [6.281, 9.616, 22.037], [8.033, 0.525, 21.552], [0.888, 0.628, 19.368], [8.263, 5.99, 19.432], [6.274, 4.368, 22.033], [4.886, 2.011, 17.809], [9.773, 2.935, 23.561], [2.775, 0.492, 23.501], [8.027, 7.031, 23.135], [2.774, 2.932, 23.559], [7.386, 7.404, 18.515], [9.777, 1.91, 19.711], [1.028, 8.5, 21.737], [9.772, 5.742, 23.503], [2.778, 9.616, 22.034], [9.695, 4.516, 16.282], [0.615, 2.201, 14.535], [6.215, 4.85, 19.915], [7.656, 10.092, 17.736], [0.891, 5.673, 16.328], [8.177, 4.59, 14.846], [4.601, 0.504, 15.491], [1.241, 6.132, 12.671], [9.584, 8.724, 17.149], [6.214, 8.551, 15.784], [6.165, 8.775, 17.875], [7.934, 0.114, 9.88], [9.995, 6.87, 18.847], [7.955, 4.596, 18.083], [6.98, 6.018, 15.473], [4.555, 4.499, 17.923], [8.865, 9.738, 11.373], [1.31, 0.745, 15.964], [2.731, 1.8, 19.306], [8.203, 0.122, 12.914], [10.135, 7.104, 13.66], [6.292, 1.936, 19.895]]}, "run_times": ["melt and quench of 2 cells with the learned potential PET-MAD, 64 runs (166 atoms): 2,169 to 5,450 s each on 4 vCPUs (AMD EPYC, Intel Xeon).", "r²SCAN relaxation, 127 runs (166 atoms): 110 to 1,096 s each on 16 vCPUs (AMD EPYC, Intel Xeon).", "HSE06 single point, 4 runs (166 atoms): 696 to 1,161 s each on 16 vCPUs (Intel Xeon)."]}